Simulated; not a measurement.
{"formula": "C7H12Li2O11S", "space_group": "P-1", "property": "Bader charges", "method": {"name": "r²SCAN+rVV10, with Bader's analysis of the density", "program": "our DFT code", "known_error": "In our tests on over 100 crystals, our DFT code's and VASP's mean charges of an element differed by 0.01 e in the median, and by about 0.3 e at most, in perchlorates, where our DFT code's match a calculation with all the electrons."}, "notes": ["Sites are numbered by element in the order of the structure's list, and are given only where an element's atoms differ by 0.05 e or more.", "A Bader charge is not an oxidation state: in a salt it's usually smaller, and in an alloy it also counts how the atoms share the space.", "Our own script averages the atoms' charges, and gives any maximum of the density on a bond between two like atoms of a non-metal or metalloid to those atoms.", "The remaining notes are on the crystal's structure and ground state.", "The gap in r²SCAN+rVV10 is typically 20 to 30% too narrow, by our tests."], "structure": {"cell": {"a": 7.455, "b": 7.765, "c": 11.476, "alpha": 100.93, "beta": 92.53, "gamma": 116.62}, "sites": [["Li", "2i", 0.0277, 0.4724, 0.1964], ["Li", "2i", 0.0408, 0.9047, 0.8504], ["H", "2i", 0.0873, 0.267, -0.0122], ["H", "2i", 0.1226, 0.4275, 0.6051], ["H", "2i", 0.2249, 0.6428, 0.9965], ["H", "2i", 0.2762, 0.3861, 0.0902], ["H", "2i", 0.2601, 0.0678, 0.7019], ["H", "2i", 0.3085, 0.5583, 0.8902], ["H", "2i", 0.3583, 0.0908, 1.0111], ["H", "2i", 0.407, 0.0066, 0.89], ["H", "2i", 0.36, 0.5626, 0.4131], ["H", "2i", 0.4328, 0.3262, 0.8874], ["H", "2i", 0.4945, 0.2568, 0.3888], ["H", "2i", 0.4829, 0.419, 0.7771], ["C", "2i", 0.0316, 0.2982, 0.4087], ["C", "2i", 0.1057, 0.8169, 0.4097], ["C", "2i", 0.1131, 0.8555, 0.5351], ["C", "2i", 0.248, 0.963, 0.3599], ["C", "2i", 0.2561, 0.0385, 0.6055], ["C", "2i", 0.3892, 0.1457, 0.4307], ["C", "2i", 0.3918, 0.1847, 0.5547], ["O", "2i", 0.0086, 0.2762, 0.2968], ["O", "2i", 0.0338, 0.3554, 0.6623], ["O", "2i", 0.0434, 0.8994, 0.1548], ["O", "2i", 0.1276, 0.3028, 0.0744], ["O", "2i", 0.1761, 0.4506, 0.4789], ["O", "2i", 0.2391, 0.7231, 0.1656], ["O", "2i", 0.219, 0.6178, 0.91], ["O", "2i", 0.3275, 0.0701, 0.9245], ["O", "2i", 0.4119, 0.0762, 0.1736], ["O", "2i", 0.4715, 0.4503, 0.8627], ["O", "2i", 0.4784, 0.6373, 0.3724], ["S", "2i", 0.2368, 0.9133, 0.2032]], "relaxed_in": "r²SCAN+rVV10", "starting_structure": "a measured one from the Crystallography Open Database"}, "values": {"mean_charges_e": {"Li": 0.91, "H": 0.54, "C": 0.39, "O": -1.32, "S": 3.38}, "charges_of_unlike_sites_e": {"H1": 0.63, "H2": 0.65, "H3": 0.61, "H4": 0.64, "H5": 0.07, "H6": 0.64, "H7": 0.63, "H8": 0.63, "H9": 0.66, "H10": 0.62, "H11": 0.11, "H12": 0.64, "C1": 1.71, "C2": 0.61, "C3": 0.01, "C4": -0.18, "C5": 0.0, "C6": 0.01, "C7": 0.58, "O1": -1.35, "O2": -1.24, "O3": -1.44, "O4": -1.31, "O5": -1.26, "O6": -1.43, "O7": -1.28, "O8": -1.27, "O9": -1.41, "O10": -1.24, "O11": -1.25}, "mean_basin_volumes_Å3": {"Li": 3.0, "H": 2.5, "C": 8.7, "O": 16.7, "S": 5.1}}, "ground_state": {"method": "r²SCAN+rVV10", "program": "our DFT code", "energy_above_hull_meV_per_atom": 97, "magnetic_order": "none"}, "notes_on_the_results": {"notes": ["The remaining notes are on the crystal's structure and ground state.", "Its volume ends 6% smaller than in the measured structure from which it began. The calculation leaves out thermal and zero-point expansion."]}, "run_times": {"this_property": ["Our DFT code, r²SCAN+rVV10 single point with Bader charges (66 atoms, 75 k-points): 41 s on 16 vCPUs (AMD EPYC)."]}}